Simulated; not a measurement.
{"formula": "Sr3Pd2Au2Ge4", "space_group": "Immm", "property": "optical response and colour of a metal", "method": {"name": "r²SCAN", "program": "dft", "known_error": "In our tests on 21 metals, its reflectance near 633 nm missed the measured one by 4 percentage points in the median, but by 19 to 28 in copper, TiN and AuAl₂, and in an earlier test by 38 in VN."}, "notes": ["The spectrum is that of independent particles, without local fields or spin–orbit coupling. The free electrons' damping isn't calculated, but taken as 0.1 eV. The transitions between bands are smeared by 0.1 eV, and their lifetimes, which would smooth peaks and dips, are left out.", "A reflectance is a flat surface's at normal incidence, and the colour is that of its mirror reflection in daylight. They and ε are means over polarisations. The film is free-standing and has that mean ε, and the sunlight is AM1.5G. The sphere is far smaller than the wavelength, and a value for a range is a mean over photon energy.", "The lowest plasmon is taken as the first energy at which ε₁ rises through zero with an ε₂ under 2, or under 5 if that zero is sharp. The strongest peak of energy loss can lie far higher. Over 8 eV ε₁ often grazes zero, so the plasmon can be many eV wide, and another zero could have counted. Its energy hasn't been tested against measurement."], "values": {"unscreened_plasma_energy_of_free_electrons_eV": 3.8, "least_unscreened_plasma_energy_over_polarisations_eV": 2.46, "polarisation_of_plasmon_and_onset": "along b", "lowest_plasmon_eV": 12.78, "interband_onset_eV": null, "reflectance_percent": {"450 nm": 40, "550 nm": 48, "633 nm": 49, "650 nm": 49}, "permittivity_at_633_nm": {"ε1": -5.6, "ε2": 10}, "interband_ε2": {"0.5 eV": 33, "0.75 eV": 24, "1 eV": 24, "1.25 eV": 26, "1.5 eV": 22, "2 eV": 9.9, "3 eV": 7.6, "5 eV": 7.0}, "plasmonic_quality_−ε1/ε2_at_633_nm": 0.54, "colour_CIELAB": {"L*": 75, "a*": -2, "b*": 8, "C*": 8}, "sunlight_absorbed_by_an_opaque_piece_percent": 45, "daylight_through_a_10_nm_film_percent": 47, "width_of_hyperbolic_range_eV": 0.43, "absorption_of_a_small_sphere_in_water_um2_per_um3": {"400 to 700 nm": 25, "700 to 1350 nm": 10}, "mean_interband_ε2_from_800_to_2500_nm": 25}, "structure": {"cell": {"a": 4.474, "b": 4.487, "c": 24.914}, "sites": [["Sr", "2a", 0, 0, 0], ["Sr", "4j", 0.5, 0, 0.1487], ["Pd", "4i", 0, 0, 0.2488], ["Au", "4j", 0.5, 0, 0.4005], ["Ge", "4i", 0, 0, 0.4504], ["Ge", "4j", 0.5, 0, 0.2967]], "relaxed_in": "r²SCAN", "starting_structure": "a calculated one from the Open Quantum Materials Database"}, "ground_state": {"method": "r²SCAN", "program": "dft", "energy_above_hull_meV_per_atom": 0, "magnetic_order": "none"}, "notes_on_the_results": {"notes": ["The free electrons' plasma energy is 3.80 eV (4.3 along a, 4.3 along b and 2.5 along c). The plasmon is given for light polarised along b, where the crystal conducts best. That polarisation's ε₁ first rises through zero at 1.76 eV, but with an ε₂ of 4.2 that is too damped to count as a plasmon. With such a loss a zero counts only if its width is under a fifth of its energy, and this one's width is 0.96 eV. The lowest zero that is sharp, or has little loss, is the plasmon at 12.78 eV.", "Up to 8 eV, the mean ε₂ of the transitions between bands has a local peak of 7.7 at 3.0 eV. For light polarised along b, the ε₂ of the transitions between bands is already over 1 at 0.3 eV, the lowest energy that is looked at, so no onset is given. A clear window, in which it stays under 1 just above the plasmon, is looked for only where the plasmon lies under 5 eV.", "At 633 nm, by axis, ε is −3.2 + 14i along a, 2.1 + 3.4i along b and −16 + 14i along c. Depending on the polarisation, it reflects 53% along a, 18% along b and 75% along c, a contrast of 57 points.", "Between 0.5 and 5 eV, a small sphere of it in water absorbs with its most prominent peak at 3.00 eV, where its cross-section for each volume is 38 μm² per μm³ and ε is −1.4 + 3.9i for the polarisation that absorbs most. By 5 eV that cross-section has risen further, to 61. The sphere's plasmon needs ε₁ near −3.5 and a small ε₂.", "From 2.24 eV to 2.67 eV the crystal is hyperbolic: ε₁ is negative for one polarisation and positive for another, and in both larger in size than ε₂. The loss matters least at 2.55 eV, where ε is −0.43 + 9.4i along a, 5.6 + 4.1i along b and −5.8 + 4.2i along c. Its lower end is set by the positive ε₁, and just beyond it ε is 4.0 + 4.0i along b. Its upper end is set by the negative ε₁, and just beyond it ε is −4.0 + 4.0i along c."]}, "run_times": {"this_property": ["r²SCAN single point with independent-particle optics (11 atoms, 240 k-points, 180 bands, k·p interpolation between the k-points): 3.4 min on 4 vCPUs (AMD EPYC)."]}}